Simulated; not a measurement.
{"material": "amorphous W₇₆La₂₄", "nominal_atomic_percent": {"La": 24.0, "W": 76.0}, "how_its_cells_were_made": "The learned potential PET-MAD-S 1.6 cooled 6 melts of about 100 atoms (starting temperature 2700 to 2900 K) at 21 to 23 K/ps, with its pressure corrected to DFT's, to 45% of their starting temperature, and then to 300 K in a few ps. VASP, in r²SCAN at one k-point, without spin, then relaxed each glass's atoms and volume at 0 K. So fast a quench leaves more disorder than a real glass has, and the composition may really crystallise or unmix.", "caution": "Some of these results are doubtful; see the notes after them.", "cell": "Number 2 of 6. One cell's values scatter about the glass's.", "atoms_in_the_cell": {"La": 24, "W": 76}, "structure": {"method": "A learned potential's quench, relaxed in r²SCAN by VASP.", "cubic_cell_side_angstrom": 12.858, "positions_angstrom": {"La": [[8.9, 8.94, 4.09], [11.96, 1.07, 11.57], [12.03, 8.04, 5.25], [8.12, 0.72, 3.84], [11.62, 3.18, 9.01], [5.15, 8.31, 3.96], [4.31, 10.87, 10.91], [8.69, 1.16, 10.55], [6.8, 10.95, 2.13], [11.8, 1.18, 2.74], [5.98, 1.04, 0.05], [6.35, 3.08, 2.32], [2.93, 3.2, 2.85], [12.08, 3.97, 0.7], [7.6, 10.67, 11.85], [2.67, 0.4, 0.87], [5.39, 6.08, 1.21], [2.26, 4.93, 9.36], [2.01, 6.42, 3.82], [2.71, 1.19, 10.56], [3.57, 3.99, 12.47], [1.17, 6.43, 0.49], [10.49, 2.46, 5.91], [3.11, 9.62, 0.99]], "W": [[8.98, 4.8, 7.37], [10.52, 11.97, 5.45], [12.33, 10.6, 7.19], [5.93, 8.29, 12.19], [7.81, 5.93, 3.25], [7.01, 3.94, 12.03], [7.27, 2.3, 7.52], [7.87, 6.7, 11.44], [5.57, 5.67, 10.54], [9.28, 7.48, 7.01], [6.87, 8.74, 6.9], [10.61, 11.36, 2.68], [4.19, 11.24, 4.84], [3.23, 8.07, 8.83], [6.91, 10.92, 5.51], [0.25, 11.24, 1.75], [6.8, 11.0, 8.48], [9.89, 6.25, 9.68], [3.89, 12.41, 8.02], [10.17, 9.37, 1.12], [4.34, 2.24, 7.84], [5.05, 5.16, 4.8], [0.93, 11.37, 11.93], [0.0, 0.53, 6.04], [4.49, 6.79, 6.84], [2.03, 10.45, 8.73], [9.86, 4.35, 11.49], [10.94, 8.72, 8.56], [7.95, 4.2, 9.64], [8.34, 8.74, 9.33], [9.93, 5.67, 4.99], [1.84, 6.33, 6.79], [11.04, 12.76, 8.1], [4.52, 9.99, 7.21], [9.61, 3.73, 3.04], [9.34, 12.8, 0.87], [5.86, 0.18, 6.4], [2.15, 9.01, 6.17], [5.44, 2.6, 5.29], [12.67, 9.15, 12.66], [7.11, 6.51, 8.5], [12.25, 7.23, 10.53], [9.19, 2.55, 0.68], [12.77, 11.0, 4.5], [11.62, 6.09, 7.74], [4.72, 0.49, 3.61], [8.46, 12.79, 7.33], [12.43, 8.8, 2.32], [12.1, 4.61, 3.59], [5.75, 4.46, 7.54], [5.74, 8.53, 9.52], [0.62, 8.08, 8.34], [2.03, 9.81, 3.71], [10.6, 6.55, 2.43], [3.0, 3.97, 6.16], [7.19, 6.38, 5.74], [1.96, 11.63, 6.29], [1.67, 8.64, 10.89], [8.15, 7.72, 1.12], [10.8, 6.74, 12.65], [9.78, 11.08, 9.58], [3.19, 1.11, 5.62], [3.78, 7.27, 11.4], [0.02, 4.59, 6.06], [7.71, 3.86, 5.17], [12.39, 10.37, 10.05], [1.65, 1.92, 7.55], [5.57, 2.96, 10.06], [10.12, 8.84, 11.31], [5.98, 0.5, 9.29], [8.74, 5.11, 0.88], [1.89, 12.7, 3.7], [9.26, 10.3, 7.03], [0.96, 2.61, 4.73], [0.65, 12.62, 8.83], [10.89, 11.31, 12.26]]}}, "density": {"method": "The volume that VASP's r²SCAN gave after the learned potential's quench.", "known_error": "Against 31 measured amorphous metals it was 3% high on average, and its root-mean-square error in a change was 9%.", "g_per_cm3": 13.5}, "resistivity": {"method": "Calculated by the Kubo–Greenwood formula, in r²SCAN without spin, by our plane-wave PAW DFT code, at 500 eV on a shifted 3×3×3 mesh. The formula's delta function is broadened to a half-width of 0.1 eV at 1/e of its height. The conductivity is averaged over the axes. The structure is VASP's relaxed one, with no thermal motion, so the temperature enters only by the Fermi function. Spin–orbit coupling, localisation beyond the cell, and a real sample's impurities, voids and surfaces are left out.", "known_error": "It narrowly missed our bar on 93 measured amorphous metals with under 40% of Mn, Fe and Co. It was about 10% low on average, and the root-mean-square error of the logarithm was 26% (32% among films), against 53% for one constant. By a split made afterwards, the 71 that are based on transition metals give 21% against 28%, with 83% of clearly different pairs in the right order, where our bar is 85%. All ten that measure over 300 µΩ cm came out at 0.4 to 0.7 of that. Only one of the 93 held nitrogen, and none was a boride or phosphide of an early transition metal.", "cautions": ["Some of these results are doubtful; see the notes after them."], "at_300_k_microohm_cm": 162.0, "at_other_broadenings_microohm_cm": {"0.05 eV": 179.0, "0.2 eV": 147.0, "0.4 eV": 135.0}, "notes_on_the_results": {"cautions": ["In this cell, the program found no broadening at which the conductivity is level at 300 K.", "Among the checked alloys that were calculated at 100 to 200 µΩ cm, one constant did as well as this method (22%), so a small difference from another such alloy may not be real."]}}, "density_of_states": {"method": "Our sums over the same levels, in r²SCAN without spin, by our plane-wave PAW DFT code, each broadened by exp(−x²/s²) with s = 0.15 eV, and counting both spins.", "known_error": "It wasn't checked against measurements. A measured Sommerfeld coefficient is larger than the bare one, by the electrons' coupling to vibrations and spins.", "at_the_fermi_level_per_ev_and_atom": 0.83}, "notes_on_the_results": {"caution": ["Some or all of this alloy's cells have partly unmixed, into domains about as wide as a cell. So the values can depend on the cell's size, and needn't be a uniform glass's."]}, "run_times": ["r²SCAN ground state and Kubo–Greenwood sums in our DFT code (100 atoms): 530 s on 16 vCPUs (AMD EPYC)."]}